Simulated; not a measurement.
{"material": "amorphous Si₇₄B₁₇Ge₉ oxide", "family": "silicate glasses and oxynitrides", "design": {"base": "Si", "second": "B", "second_percent": 17, "third": "Ge", "third_percent": 9, "fourth": null, "fourth_percent": 0, "nitrogen": 0}, "nominal_atomic_percent": {"B": 5.83, "Ge": 3.09, "O": 65.69, "Si": 25.39}, "method": "One cell of this glass, which learned potentials quenched from the melt and DFT then relaxed. One cell's values scatter about the glass's. Springs kept the hot anions from pairing. So fast a quench leaves more disorder than a real glass has, and the composition may really crystallise or unmix. VASP then calculated the cells in r²SCAN+rVV10 at one k-point, without spin. A cell counts as relaxed if no force is over 0.15 eV/Å. A learned potential proposes how the ions follow a strain or a field, and directions in which it slides are pinned. That can leave one cell's modulus a fifth too high. The moduli are Voigt's averages, an upper bound. Neighbours are counted within 1.32 times the cation's usual distance to its three nearest anions, and their means are over the cations. The mean bond length averages each kind of bond's median. The formation energy is from the elements' crystals and molecules, whose runs had their own cutoff and k-meshes, with no correction. The electrons' responses are plain r²SCAN's. The spectrum is of independent electrons on a finer mesh, with the empty bands raised by HSE06's shift. Tauc's line is fitted where α is 30,000 to 200,000 per cm, and no gap is given where it ends well below the cells' lowest transitions. The index is at 633 nm, from ε∞ in a finite field, with that spectrum's dispersion.", "check_against_measurements": {"summary": "Against measurements on dense films and bulk glasses of oxides and oxynitrides, this method's mean error, and its root-mean-square error in a change, were: density 1% low and 5% (45 cases); Young's modulus 18% low and 21% (29 cases); index 1% high and 3% (34 cases); dielectric constant κ 3% low and 37% (76 cases); Tauc gap 13% low and 23% (31 cases, and 1 with no value). Over amorphous materials of all sorts, they were 1% high and 2% for 50 bond lengths, and 1% high and 13% for 53 coordination numbers. No formation energy or thermal conductivity was compared.", "properties": {"density": {"bar": "met", "least_change_taken_as_resolved": "12%"}, "Young's modulus": {"bar": "missed, with an error in a change of 21% (23% among films), against a bar of 11% and 64% for predicting no change", "least_change_taken_as_resolved": "26%"}, "refractive index": {"bar": "missed, with an error in a change of 4.1% among films, against a bar of 3.5% and 19% for predicting no change", "least_change_taken_as_resolved": "7%"}, "dielectric constant κ": {"bar": "missed, with an error in a change of 37% (45% among films), against a bar of 15% and 90% for predicting no change", "least_change_taken_as_resolved": "57%"}, "Tauc gap": {"bar": "missed, with an error in a change of 23%, against a bar of 9% and 39% for predicting no change", "least_change_taken_as_resolved": "26%"}, "mean bond length": {"bar": "missed, with an error in a change of 2.7% among films, against a bar of 2% and 22% for predicting no change", "least_change_taken_as_resolved": "4%"}, "mean coordination number": {"bar": "missed, with an error in a change of 13% (15% among films), against a bar of 10% and 69% for predicting no change", "least_change_taken_as_resolved": "17%"}}}, "atoms_in_the_cell": {"B": 6, "Ge": 3, "O": 67, "Si": 26}, "density_g_per_cm3": 2.429, "youngs_modulus_gpa": 63.926, "mean_coordination": 3.829, "mean_bond_length_angstrom": 1.597, "formation_energy_ev_per_atom": -2.811, "static_dielectric_constant": 4.073, "refractive_index": 1.501, "bulk_modulus_gpa": 27.92, "shear_modulus_gpa": 28.579, "electronic_dielectric_constant": 2.228, "hse06_gap_between_levels_at_gamma_ev": 6.916, "failures": [], "structure_from_the_learned_potential": {"cubic_cell_side_angstrom": 11.305, "positions_angstrom": {"B": [[5.284, 1.106, 8.898], [2.133, 4.015, 8.855], [2.859, 7.781, 2.699], [3.111, 9.732, 10.694], [2.714, 6.134, 7.463], [6.56, 0.543, 1.942]], "Ge": [[3.991, 3.065, 10.681], [0.086, 4.048, 5.417], [9.162, 7.378, 2.424]], "O": [[3.29, 4.643, 4.063], [6.219, 0.71, 5.056], [5.786, 0.237, 9.84], [1.976, 7.856, 1.644], [1.502, 9.371, 7.041], [6.758, 4.81, 1.903], [4.078, 8.336, 2.512], [3.085, 2.009, 4.349], [7.012, 4.418, 4.516], [10.85, 3.614, 1.272], [7.99, 10.643, 11.138], [9.384, 5.639, 2.236], [0.016, 6.975, 0.042], [1.062, 5.465, 5.243], [1.265, 0.6, 7.564], [2.439, 7.185, 8.278], [7.222, 2.672, 6.531], [10.132, 2.093, 10.701], [6.191, 9.471, 4.318], [10.65, 3.877, 3.851], [10.91, 5.745, 8.932], [2.394, 4.85, 7.812], [8.113, 0.211, 6.763], [7.263, 5.804, 10.844], [5.255, 3.077, 3.153], [7.959, 7.541, 3.641], [10.289, 4.306, 6.707], [8.697, 9.585, 5.067], [8.78, 6.147, 7.375], [7.937, 1.591, 9.623], [4.007, 8.813, 11.149], [9.311, 0.827, 4.478], [2.493, 9.539, 9.492], [10.619, 10.71, 6.319], [2.541, 7.174, 3.869], [10.033, 1.253, 1.966], [9.135, 7.346, 9.836], [4.858, 3.388, 5.722], [5.222, 4.152, 11.223], [6.162, 9.248, 1.391], [5.216, 6.706, 0.859], [7.742, 0.103, 2.518], [10.288, 1.812, 8.114], [9.037, 3.921, 8.974], [0.697, 5.651, 2.256], [4.512, 2.183, 9.24], [3.27, 6.33, 6.223], [2.835, 10.875, 0.077], [0.208, 8.304, 9.094], [3.939, 10.791, 4.533], [5.424, 0.245, 2.613], [1.246, 2.991, 8.677], [7.054, 7.678, 6.033], [0.723, 2.556, 6.048], [7.96, 2.635, 2.916], [6.708, 7.017, 8.548], [6.878, 8.441, 10.481], [2.377, 0.343, 2.524], [6.586, 1.259, 0.763], [1.494, 11.187, 4.999], [6.365, 5.195, 6.863], [0.966, 1.394, 0.617], [8.651, 8.366, 1.089], [3.483, 2.046, 0.695], [2.761, 4.141, 10.063], [10.81, 7.96, 2.516], [5.593, 0.882, 7.588]], "Si": [[9.352, 2.362, 9.33], [6.761, 3.719, 3.076], [10.837, 2.073, 0.826], [8.802, 1.243, 3.0], [2.572, 5.883, 4.825], [0.521, 2.033, 7.599], [2.709, 0.445, 4.1], [7.537, 7.102, 9.915], [1.68, 8.605, 8.464], [4.1, 3.253, 4.295], [0.546, 7.119, 1.574], [6.376, 3.914, 5.922], [6.78, 1.105, 6.523], [10.732, 7.101, 9.834], [9.757, 5.033, 8.02], [7.473, 9.23, 0.433], [9.196, 11.003, 5.655], [0.922, 10.767, 6.455], [7.23, 6.521, 7.128], [7.464, 8.592, 4.77], [6.071, 5.362, 0.548], [2.432, 0.829, 0.982], [7.13, 0.625, 10.658], [10.706, 4.693, 2.441], [5.486, 10.905, 4.123], [4.873, 8.282, 1.097]]}}, "structure_relaxed_by_dft": {"cubic_cell_side_angstrom": 11.254, "positions_angstrom": {"B": [[5.219, 1.084, 8.877], [2.102, 3.977, 8.835], [2.868, 7.781, 2.694], [3.157, 9.716, 10.609], [2.728, 6.071, 7.424], [6.501, 0.557, 1.945]], "Ge": [[3.972, 3.065, 10.664], [0.096, 4.021, 5.379], [9.143, 7.354, 2.406]], "O": [[3.286, 4.627, 3.995], [6.162, 0.697, 5.036], [5.722, 0.216, 9.826], [1.992, 7.834, 1.629], [1.525, 9.302, 6.968], [6.755, 4.8, 1.905], [4.079, 8.365, 2.518], [3.038, 2.001, 4.278], [6.975, 4.402, 4.532], [10.776, 3.587, 1.215], [7.982, 10.651, 11.092], [9.357, 5.615, 2.211], [0.012, 6.96, 0.049], [1.069, 5.443, 5.212], [1.25, 0.571, 7.541], [2.449, 7.13, 8.229], [7.167, 2.631, 6.532], [10.031, 2.002, 10.644], [6.121, 9.41, 4.308], [10.626, 3.833, 3.806], [10.881, 5.742, 8.881], [2.392, 4.795, 7.783], [8.038, 0.16, 6.757], [7.259, 5.815, 10.806], [5.257, 3.047, 3.135], [7.892, 7.505, 3.577], [10.244, 4.294, 6.663], [8.638, 9.516, 5.03], [8.725, 6.116, 7.342], [7.83, 1.623, 9.546], [4.046, 8.81, 11.102], [9.268, 0.812, 4.49], [2.572, 9.499, 9.394], [10.548, 10.614, 6.327], [2.546, 7.161, 3.855], [10.01, 1.223, 1.975], [9.112, 7.363, 9.761], [4.806, 3.354, 5.693], [5.209, 4.165, 11.163], [6.192, 9.232, 1.412], [5.218, 6.703, 0.894], [7.683, 0.124, 2.529], [10.205, 1.784, 8.05], [9.012, 3.912, 8.947], [0.727, 5.602, 2.219], [4.471, 2.178, 9.22], [3.301, 6.259, 6.186], [2.849, 10.862, 0.021], [0.254, 8.298, 9.061], [3.872, 10.735, 4.534], [5.359, 0.235, 2.6], [1.191, 2.97, 8.661], [6.991, 7.6, 5.978], [0.724, 2.527, 6.019], [7.967, 2.645, 2.919], [6.665, 7.027, 8.513], [6.873, 8.449, 10.442], [2.333, 0.293, 2.49], [6.538, 1.288, 0.771], [1.422, 11.148, 4.957], [6.306, 5.141, 6.893], [0.968, 1.39, 0.578], [8.691, 8.381, 1.074], [3.478, 2.059, 0.746], [2.717, 4.113, 10.052], [10.798, 7.912, 2.554], [5.518, 0.845, 7.566]], "Si": [[9.278, 2.339, 9.272], [6.755, 3.712, 3.079], [10.776, 2.034, 0.8], [8.776, 1.235, 3.007], [2.583, 5.858, 4.788], [0.5, 2.005, 7.568], [2.651, 0.433, 4.064], [7.517, 7.109, 9.866], [1.723, 8.563, 8.404], [4.075, 3.228, 4.248], [0.568, 7.088, 1.572], [6.322, 3.878, 5.927], [6.713, 1.068, 6.513], [10.705, 7.099, 9.783], [9.723, 5.019, 7.982], [7.49, 9.231, 0.44], [9.133, 10.923, 5.651], [0.904, 10.695, 6.423], [7.17, 6.479, 7.105], [7.4, 8.53, 4.729], [6.066, 5.361, 0.557], [2.427, 0.825, 0.966], [7.072, 0.65, 10.611], [10.671, 4.656, 2.396], [5.418, 10.841, 4.112], [4.892, 8.284, 1.113]]}}, "run_times": ["melt and quench on the learned potential PET-MAD-S 1.6 (with VASP's single points, to correct its pressure), 6 runs (99 to 102 atoms): 6,474 to 9,592 s each on 4 vCPUs (AMD EPYC).", "r²SCAN+rVV10 relaxation in VASP, 6 runs (99 to 102 atoms): 583 to 1,943 s each on 16 vCPUs (AMD EPYC).", "r²SCAN response to a field in VASP, 4 runs (99 to 102 atoms): 1,254 to 2,352 s each on 16 vCPUs (AMD EPYC, Intel Xeon).", "r²SCAN+rVV10 force constants in VASP, 4 runs (99 to 102 atoms): 977 to 1,441 s each on 16 vCPUs (AMD EPYC).", "r²SCAN+rVV10 elastic constants in VASP, 6 runs (99 to 102 atoms): 1,922 to 2,957 s each on 16 vCPUs (AMD EPYC).", "HSE06 levels in VASP, 4 runs (99 to 102 atoms): 161 to 181 s each on 16 vCPUs (AMD EPYC, Intel Xeon).", "r²SCAN optical spectrum in VASP, 4 runs (99 to 102 atoms): 696 to 1,781 s each on 16 vCPUs (AMD EPYC).", "r²SCAN response to a field in VASP (again, by damped steps, as the Born charges had missed their sum rule), 3 runs (99 to 102 atoms): 2,292 to 2,994 s each on 16 vCPUs (AMD EPYC)."]}